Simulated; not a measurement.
{"formula": "LaCu5Ga2", "space_group": "Immm", "property": "relaxed structure and formation energy", "method": {"name": "r²SCAN", "program": "dft", "known_error": "On alloys and other crystals with few anions or none in our tests, it missed measured formation enthalpies by 0.05 eV per atom and volumes by 1.5% on average. Its competing phases and elements may have used any of our builds. Put on one zero, their energies agreed within 0.13 meV per atom in nine of ten, but about one magnetic run in fifty ended in another state."}, "notes": ["A learned potential took the relaxation's first steps, and DFT finished it. No distortion of lower symmetry was looked for, except any that an order of spins or orbitals brings, so the crystal may be unstable against one.", "The hull is built from a list of measured and predicted phases of these elements, in the same method. Most of those were relaxed by a learned potential and then loosely by DFT, which in a few left the potential's cell as it was.", "In our tests the cohesive energies of 22 transition metals missed by 0.4 eV per atom on average, and a compound carries its elements' errors in proportion.", "The states at the Fermi level are averaged over about 0.1 eV.", "A label such as Cu1 counts that element's sites, in the structure's order.", "The formation energy is relative to double hcp La, fcc Cu and α-Ga.", "Our list of phases has no other structure of this formula, so none was compared."], "structure": {"cell": {"a": 3.994, "b": 6.708, "c": 9.614}, "sites": [["La", "2a", 0, 0, 0], ["Cu", "2d", 0.5, 0, 0.5], ["Cu", "8l", 0, 0.1785, 0.367], ["Ga", "4j", 0.5, 0, 0.2529]], "relaxed_in": "r²SCAN", "before_relaxation": {"source": "a calculated one from the Alexandria database", "space_group": "Immm", "cell": {"a": 3.978, "b": 6.83, "c": 9.739}, "sites": [["La", "2a", 0, 0, 0], ["Cu", "2d", 0.5, 0, 0.5], ["Cu", "8l", 0, 0.1797, 0.3671], ["Ga", "4j", 0.5, 0, 0.2514]]}}, "values": {"formation_energy_eV_per_atom": -0.204, "energy_above_hull_meV_per_atom": 103, "cohesive_energy_eV_per_atom": 3.84, "band_gap_eV": 0.0, "states_at_fermi_level_per_eV_per_atom": 0.42, "unenhanced_sommerfeld_coefficient_mJ_per_K2_per_mol_of_atoms": 1.0, "density_g_per_cm3": 7.69, "volume_Å3_per_atom": 16.1, "magnetic_order": "none", "dimensions_of_bonding": 3, "is_polar": false, "nearest_neighbours_Å": {"Cu–Ga": 2.38, "Cu–Cu": 2.4, "La–Ga": 3.15}, "neighbours": {"La": "4 Ga at 3.15 Å, 14 Cu (8 at 3.21, 2 at 3.35 and 4 at 3.73 Å) and 2 La at 3.99 Å", "Cu1": "2 Ga at 2.38 Å (180° apart), 8 Cu at 2.66 Å and 2 La at 3.35 Å [cuboctahedron]", "Cu2": "4 Cu (1 at 2.40, 1 at 2.56 and 2 at 2.66 Å), 3 Ga (1 at 2.45 and 2 at 2.57 Å) and 2 La at 3.21 Å [2 more Cu at 3.16 Å]", "Ga": "7 Cu (1 at 2.38, 2 at 2.45 and 4 at 2.57 Å) and 2 La at 3.15 Å"}, "shortest_distances_of_other_pairs_Å": {"Ga–Ga": 3.9}, "lowest_mixture_of_other_formulas": [{"formula": "Cu", "share_of_atoms": 0.625}, {"formula": "LaGa2", "space_group": "P6/mmm", "share_of_atoms": 0.375, "formation_energy_eV_per_atom": -0.819, "structure_is_from": "the Materials Project"}], "energy_above_that_mixture_meV_per_atom": 103}, "notes_on_the_results": {"notes": ["No lower state came from starting with parallel spins."]}, "run_times": {"relaxation_and_ground_state": ["The learned potential PET-MAD, first guess at the structure, which DFT may not use (8 atoms): 11 s on 4 vCPUs (Intel Xeon).", "r²SCAN single point, 5 runs (8 atoms): from 8 s (72 k-points, spin-polarised) to 17 s (288 k-points, spin-polarised, light settings) on 4 vCPUs, summing to 65 s.", "r²SCAN relaxation (8 atoms, 288 k-points, 6 steps): 8 s on 16 vCPUs (AMD EPYC).", "r²SCAN single point with band energies (8 atoms, 320 k-points, bands at 286 k-points): 14 s on 16 vCPUs (AMD EPYC).", "Together these used 11 vCPU-minutes."]}}